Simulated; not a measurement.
{"film": "amorphous In–Zn oxide (In:Zn = 1:2)", "defect": "one added H", "method": "Plane-wave PAW DFT in VASP 6.6.1, with the potentials In_d, Ga_d_GW, Zn, O and H, at 450 eV, in a periodic amorphous cell of about 72 metal atoms, made self-consistent at the one k-point (¼, ¼, ¼). Each run begins with a rough one in PBEsol, which in a charged cell gives a BRMIX warning, as it starts from neutral atoms. Every run is a single point at a structure that r²SCAN relaxed in our DFT code, in a cell that a learned potential had quenched. A defect's structure is a minimum from a search about one site. It needn't be the lowest there, nor its charge the stable one. The cell has one defect for about 100 O, and a uniform background cancels any charge. Its O are matched to the perfect film's by the least movement, which also names any vacant site, and a distance from the defect is from the nearest of that site and its H. r²SCAN and LAK are meta-GGAs, and HSE06 is a screened hybrid. A quadrupole coupling, as NMR sees it, is C_Q = eQV_zz/h, where V_zz is the largest principal value in size of the electric field gradient at the nucleus, with the atoms at rest and no spin. η is that tensor's asymmetry, from 0 to 1, and near 1 the sign of C_Q means little. Q is 2.85783 for ²H, −25.58 for ¹⁷O, 772 for ¹¹⁵In, 107 for ⁷¹Ga and 122 for ⁶⁷Zn, in mb (Pyykkö, Mol. Phys. 116, 1328, 2018), the last good to 8%. The cores are frozen, so their polarisation is left out. The atoms described are any H, any hydroxyl's O, the nearest metal to any H on metal and, where electrons are trapped, the nearby metal or pair of metals whose spheres gain most s electrons in r²SCAN. Beside an H, those must also match the metals that hold the electrons in our DFT code. If that leaves no O or no metal, the most changed one is added, which is that within 4 Å whose 1s level the defect moves most, up or down. In, Ga and Zn count as bonded to O within 2.65, 2.35 and 2.5 Å, and to H within 2.45, 2.2 and 2.25, and H to O within 1.3.", "film's_making": "The film is modelled by 7 cubic, periodic and stoichiometric cells of 156 atoms, with no surface and no hydrogen of their own. A learned potential cooled each from a melt, at 10 K/ps from 1,900 to 700 K, at no pressure. 1 more of this film's cells was dropped for beginning to crystallise. r²SCAN relaxed the cells to zero pressure, though a cube keeps a shear stress of about 1 GPa, and aged them: it put a vacancy (neutral, and +2) or a proton at each O, or a hydride beside each metal atom, relaxed, undid that and relaxed again, and kept any form that was over 0.04 eV lower with no O–O or metal–metal bond. A wider search can still find lower ones. A sputtered or ALD film isn't made so, and its structure may differ.", "known_errors": "Against PySCF's r²SCAN with all electrons in 11 small molecules, the gradients at In, Ga and Zn were on average 10 to 12% too small with the usual potentials, and 2 to 4% with semicore ones, which free the next s and p shells. With either they were about 4% too small at O, and 3% too large at H. In four cells of amorphous InGaZnO₄, semicore potentials raised In's by 10%, Ga's by 9% and Zn's by 4%. No value here is corrected for that. In five defects' cells with the usual potentials, a cutoff of 600 eV or four k-points moved an element's in r²SCAN by under 1% on average. No larger cell was tried, and no second code has repeated a film.", "lab_check": "Against seven measured couplings of Zn, Ga and O in crystalline oxides and hydroxides, r²SCAN's median miss was 20%, which misses our bar of 15%, LAK's 20% and HSE06's 18%. r²SCAN's were 20 to 26% too small at three Ga, 43% at the one Zn, and up to 17% too large at three O. With semicore potentials, which we tried afterwards, its median miss was 18%. We found none at In or H, or in a film.", "series": "Quadrupole couplings: added H atoms in amorphous In–Zn oxide (In:Zn = 1:2)", "cell": {"name": "cell 7, site 103", "atoms_with_no_defect": "In24 Zn48 O84", "side_Å": 12.44, "film's_density_g/cm³": 6.17}, "charge": "−1", "hydrogen_is": "a hydroxyl", "atoms_within_4_Å_of_the_defect_or_described_below,_by_their_numbers_in_this_cell,_xyz_in_Å": "H 156: 0.00 0.00 0.00; O 74: 0.06 -0.65 -0.72; O 103: -0.17 1.68 1.30; Zn 55: -1.87 -1.08 -0.99; In 17: -0.17 2.38 -0.84; O 127: -2.26 -0.68 0.95; Zn 50: 1.32 0.74 2.16; In 5: 1.71 -2.04 0.30; Zn 59: 1.21 -0.08 -2.44; O 136: 2.52 -0.22 1.04; O 155: 1.85 1.92 -1.31; Zn 71: -1.12 -1.65 2.27; O 143: -2.26 1.92 -0.61; O 145: 2.53 -1.18 -1.54; O 83: 0.02 -2.94 1.26; In 10: -2.53 1.46 1.40; O 134: 0.28 -0.64 3.20; Zn 61: 3.34 0.56 -0.59; In 20: -1.34 1.25 -3.25; O 129: -2.63 -0.38 -2.71; O 101: -1.93 -3.02 -1.36", "about_this_form": ["In r²SCAN this form's highest filled level lies over the conduction edge or within 0.3 eV of it, so in a larger cell the band may take its electrons.", "Its H is bonded as at charge +1, and metals nearby trap the two further electrons. Except in Ga-rich films with no In, such forms nearly always lie over their site's form at +1 in HSE06, even with the Fermi level at the conduction edge."], "nuclei": [{"nucleus": "²H of atom 156", "is": "a hydroxyl's H", "neighbours_(and_how_many_O_each_metal_has)": "nearest O at 0.975 and 2.13 Å; its O has Zn at 1.99 Å (4 O), Zn at 2.14 Å (5 O), In at 2.39 Å (6 O)", "C_Q_MHz": {"r²SCAN": 0.269, "LAK": 0.269, "HSE06": 0.271}, "η": {"r²SCAN": 0.04, "LAK": 0.04, "HSE06": 0.04}}, {"nucleus": "¹⁷O of atom 74", "is": "a hydroxyl's O", "neighbours_(and_how_many_O_each_metal_has)": "Zn at 1.99 Å (4 O), Zn at 2.14 Å (5 O), In at 2.39 Å (6 O); H at 0.975 Å", "from_the_defect_Å": 0.97, "in_the_perfect_film": "Zn at 1.92 Å (4 O), Zn at 1.95 Å (4 O), In at 2.13 Å (6 O), In at 2.21 Å (5 O)", "moved_from_there_Å": 1.35, "in_the_perfect_film_in_r²SCAN": {"C_Q_MHz": -1.31, "η": 0.54}, "C_Q_MHz": {"r²SCAN": -6.35, "LAK": -6.76, "HSE06": -6.37}, "η": {"r²SCAN": 0.16, "LAK": 0.15, "HSE06": 0.18}}, {"nucleus": "¹¹⁵In of atom 20", "is": "a metal with a share of the trapped electrons", "neighbours": "O at 2.10, 2.15 and 2.34 Å; nearest metal In at 2.91 Å", "from_the_defect_Å": 3.73, "in_the_perfect_film": "O at 2.08, 2.09, 2.17, 2.21 and 2.29 Å; nearest metal Zn at 3.08 Å", "moved_from_there_Å": 0.13, "s_electrons_gained_in_r²SCAN": 0.21, "in_the_perfect_film_in_r²SCAN": {"C_Q_MHz": 345, "η": 0.46}, "C_Q_MHz": {"r²SCAN": 310, "LAK": 317, "HSE06": 329}, "η": {"r²SCAN": 0.48, "LAK": 0.54, "HSE06": 0.53}}, {"nucleus": "¹¹⁵In of atom 17", "is": "a metal with a share of the trapped electrons", "neighbours": "O at 2.13, 2.16, 2.16, 2.22 and 2.25 Å; nearest metal Zn at 2.88 Å", "from_the_defect_Å": 2.53, "in_the_perfect_film": "O at 2.13, 2.15, 2.17, 2.19, 2.20 and 2.23 Å; nearest metal Zn at 2.91 Å", "moved_from_there_Å": 0.36, "s_electrons_gained_in_r²SCAN": 0.05, "in_the_perfect_film_in_r²SCAN": {"C_Q_MHz": 80, "η": 0.57}, "C_Q_MHz": {"r²SCAN": -114, "LAK": -112, "HSE06": -120}, "η": {"r²SCAN": 0.81, "LAK": 0.93, "HSE06": 0.84}}], "other_atoms_within_4_Å": {"columns": "the atom (and its neighbours), its distance from the defect in Å, C_Q in MHz in the perfect film in r²SCAN, the same here in r²SCAN, LAK and HSE06, and η here in r²SCAN", "rows": ["O 103 (In3Zn, was In3Zn2) 2.13 2.19 2.03 -1.92 2.04 0.98", "Zn 55 (4 O) 2.37 23.8 -12.1 -12.4 -12.4 0.50", "O 127 (InZn3) 2.54 1.95 2.22 2.16 2.29 0.26", "Zn 50 (4 O) 2.64 -17.5 -17.1 -17.4 -17.8 0.77", "In 5 (6 O, was 5 O) 2.68 161 208 207 216 0.52", "Zn 59 (5 O, was 4 O) 2.72 38.7 25.5 25.9 25.8 0.45", "O 136 (InZn3) 2.73 -1.00 0.84 0.78 0.95 0.74", "O 155 (InZn4, was InZn3) 2.97 -3.16 -2.85 -2.67 -2.99 0.86", "Zn 71 (4 O) 3.03 9.5 -7.7 -7.9 -8.1 0.41", "O 143 (In2Zn) 3.03 -3.22 2.72 2.53 2.78 0.70", "O 145 (In2Zn2) 3.19 1.53 2.00 1.79 2.19 0.62", "O 83 (In2Zn2) 3.20 -3.24 2.40 2.25 2.55 0.81", "In 10 (6 O) 3.24 -277 -229 -229 -245 0.63", "O 134 (Zn4) 3.27 2.69 -2.39 -2.31 -2.48 0.91", "Zn 61 (5 O, was 4 O) 3.44 -18.9 14.2 14.5 14.3 0.86", "O 129 (InZn3) 3.80 2.41 1.36 -1.29 1.41 0.86", "O 101 (InZn3) 3.84 -1.36 -1.42 -1.28 -1.53 0.34"]}, "run_times": ["r²SCAN ground state, with core levels and field gradients, in VASP, 2 runs (156 to 157 atoms): 585 to 590 s each on 16 vCPUs (AMD EPYC).", "LAK ground state, with core levels and field gradients, in VASP (157 atoms): 584 s on 16 vCPUs (Intel Xeon).", "HSE06 ground state, with core levels and field gradients, in VASP (157 atoms): 2,282 s on 16 vCPUs (AMD EPYC)."]}